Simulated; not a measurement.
{"formula": "NiThF6", "space_group": "Fm-3m", "property": "refractive index and optical absorption", "method": {"name": "r²SCAN+U by independent particles, moved to HSE06's gap, without excitons, local fields, phonons or spin–orbit coupling", "program": "dft", "known_error": "We have no test on magnets, and in our tests on 54 other crystals with direct gaps over 1.2 eV, it missed the refractive index measured below the gap by 3% on average."}, "notes": ["In a magnet one shift for all transitions is crude, and those within an ion's own shell, which colour many such crystals, are missing.", "The onsets share the error of HSE06's gap. In our tests on 44 magnetic insulators of 3d metals, HSE06 missed the measured gap, mostly an edge of absorption, by 0.7 eV on average, and was usually too wide.", "The remaining notes are on the crystal's structure and ground state.", "In our tests on five chlorides and bromides, the gap in r²SCAN with a U was up to 1.5 eV too narrow. We have tested no fluoride, whose gap may be several eV too narrow.", "r²SCAN+U can choose the wrong magnetic order, or give one to a crystal that really has none."], "structure": {"cell": {"a": 8.466}, "sites": [["Ni", "4a", 0, 0, 0], ["Th", "4b", 0.5, 0.5, 0.5], ["F", "24e", 0.2362, 0, 0]], "relaxed_in": "r²SCAN+U (U = 2.4 eV on Ni)", "starting_structure": "a calculated one from the Alexandria database"}, "values": {"refractive_index_at_long_wavelengths": 1.43, "electronic_permittivity": 2.05, "refractive_index_at_589_nm": 1.44, "abbe_number": 72, "onset_of_direct_absorption_at_1_per_μm_eV": 6.99, "onset_above_band_gap_eV": 0.33, "onset_of_direct_absorption_at_10_per_μm_eV": 7.06, "direct_absorption_at_589_nm_per_μm": 0, "efficiency_of_an_ideal_solar_cell_0.5_μm_thick_by_direct_absorption_percent": 0.0}, "ground_state": {"method": "r²SCAN+U", "program": "dft", "energy_above_hull_meV_per_atom": 101, "magnetic_order": "antiferromagnetic"}, "notes_on_the_results": {"notes": ["Every transition is moved up by 1.09 eV, which makes the least direct gap 6.66 eV, as in HSE06. That is also its band gap.", "The transition across r²SCAN+U's least direct gap is forbidden or nearly so: its Kane energy 2|p|²/m is under 0.01 eV. The first transition at that point whose mean Kane energy is 1 eV or more lies 1.88 eV higher.", "Direct absorption that is under 1 per μm, but can still matter in a thick piece, begins at the least direct gap of 6.66 eV.", "The polarisations' onsets lie close together: their spread, from where one reaches 1 per μm to where all do, is 0.01 eV.", "Up to 14 eV, the mean ε₂, smoothed by 0.1 eV, has 7 peaks, of which the lowest in energy and the most prominent are 0.21 at 7.1 eV, 1.7 at 9.4 eV, 1.8 at 10.2 eV and 3.5 at 11.4 eV."]}, "run_times": {"this_property": ["HSE06 single point with band energies, 2 runs (16 atoms, 25 k-points, spin-polarised): 27 s (bands at 1 k-point) and 38 s (bands at 3 k-points) on 16 vCPUs (Intel Xeon).", "r²SCAN+U single point with independent-particle optics (16 atoms, 256 k-points, 170 bands, k·p interpolation between the k-points, spin-polarised): 61 s on 16 vCPUs (Intel Xeon).", "r²SCAN+U single point with independent-particle optics (16 atoms, 256 k-points, 1 k-point for the optics, 74 empty bands, spin-polarised): 45 s on 16 vCPUs (Intel Xeon).", "Together these used 46 vCPU-minutes."]}}